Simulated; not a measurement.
{"subject": "Diffusion of one Ag adatom on bare GaN(10-10)", "series": ["Adatoms on bare GaN(10-10), in which the adatom changes", "Ag adatoms on bare faces of compounds and semiconductors, in which the substrate changes"], "substrate": "The cell has Ga₄₈N₄₈ and one adatom, in 10.85 × 10.35 Å at 118°, and is 24.6 Å high. The slab was cut from the bulk crystal, with 4 bilayers and a bare, relaxed back. The lowest 2 are held. Its lattice constants are r²SCAN+rVV10's. The clean slab was relaxed in each semilocal method, also from one random shake, which found nothing lower by over 0.02 eV.", "method": {"r²SCAN+rVV10": "Plane-wave PAW in the DFT code, with a cutoff of 510 eV (the middle of a smooth one), 2 × 2 k-points centred on Γ, Gaussian smearing of 0.01 eV extrapolated to zero, and a dipole correction. Spin is collinear, with a free moment. Each site and saddle is converged to 0.03 eV/Å on DFT's own forces, and each saddle's DFT curvature along its path is negative or nearly zero, unless a doubt says otherwise. Forces had an SCF tolerance of 1e-6 eV an atom, which is looser than the default. Each energy had the default, and the program's search for lower electronic states.", "rev-vdW-DF2": "Converged in the same way in the same cell, with a cutoff of 510 eV. Its points began at r²SCAN+rVV10's, and it had no search of its own for other sites or paths.", "PBEsol": "Converged in the same way in the same cell, with a cutoff of 510 eV. Its points began at r²SCAN+rVV10's, and it had no search of its own for other sites or paths.", "HSE06+D3(BJ)": "Single points on r²SCAN+rVV10's structures, at 510 eV, with the search for lower electronic states. D3 has its published weights, under which its coefficients can jump along a path, so the barriers are HSE06's without it. Only each route's highest saddle was repeated.", "search": "The learned potential PET-MAD-S v1.6.0 and then PET-OMat-S v1.0.0, corrected to this case's 33 r²SCAN+rVV10 points, proposed the structures. From 18 unlike places it found 3 sites and traced 4 paths between sites. Exchange with the surface's atoms isn't covered. Every energy here is DFT's, but which sites a saddle joins, and the stability of each point in other directions, rest on that corrected potential. Routes that stop at a minimum beneath the surface weren't sought.", "left_out": "The energies have no zero-point or thermal part, and no spin–orbit coupling. The cell is neutral, and the surface has no defects but those named."}, "known_errors": ["Against 87 measured barriers on flat faces, mostly of metals, r²SCAN+rVV10's median error is 26% (0.08 eV), more often too high than too low, which misses our mark of 20%. Between cases that share an adatom or a substrate and differ by over 0.1 eV, it has the right order in 169 of 186 pairs, with a mean error of 47% of the mean difference. The measurements have errors too, and those of different laboratories sometimes differ severalfold. Only 9 of them aren't on metals (Ge(001), Si(001), TiO2(110), graphene), and there the median error is 31% (0.09 eV), or 26% in PBEsol.", "Against 26 measured adsorption energies of metal atoms, nearly all on metals, r²SCAN+rVV10's median error is 26% (0.53 eV; always guessing the measured median gives 15%), and it binds too strongly in 21. That misses our mark of 10%.", "A harder search from other starts, begun on another potential, was made for 19 random cases of this sort (4 slower ones, on the less symmetric faces above all, had not ended, and may do worse). It changed 1 of 18 barriers by over 0.03 eV (+0.12 eV), and 3 more had a value in only one of the searches. Rearranged structures are only met by chance, and it met one over 0.1 eV below the usual search's lowest in 4 of those cases. In one its lowest site was 0.1 eV (3%) lower.", "Thicker or wider slabs of this sort weren't tried with an adatom."], "meanings": "An adsorption energy is from the clean slab and the free atom, and is negative where the atom binds. A barrier for hopping is the highest saddle on the lowest route that was found from the adatom's lowest site to a copy of it, less that site's energy. A structure counts as rearranged, and not as a site, if an atom of the slab has left its place, or if the adatom lies over 2 Å below where it would touch the slab from above (by covalent radii).", "energies_eV": {"barrier for hopping, in the easiest direction": {"r²SCAN+rVV10": 0.346, "rev-vdW-DF2": 0.303, "PBEsol": 0.323, "HSE06": 0.408}, "barrier for hopping, in any other direction": {"r²SCAN+rVV10": 0.663, "rev-vdW-DF2": 0.521, "PBEsol": 0.616, "HSE06": 0.564}, "adsorption energy": {"r²SCAN+rVV10": -1.7, "rev-vdW-DF2": -1.459, "PBEsol": -1.547, "HSE06+D3(BJ)": -1.518}}, "agreement_between_methods": ["The barrier for hopping spans 0.105 eV among these 4 methods, or 30% of their mean size.", "The adsorption energy spans 0.241 eV among these 4 methods, or 15% of their mean size.", "They agree on the sign of each energy that more than one of them gives."], "rates_per_second": {"about": "At 25, 100, 250 and 400 °C, for crossing one copy of that saddle from the site that its barrier counts from, by transition-state theory with no tunnelling or recrossing. Every method takes r²SCAN+rVV10's prefactors, which treat the adatom alone, on a held slab, as a quantum harmonic oscillator. The prefactors haven't been checked against measurements, and an error of 0.1 eV in a barrier changes a rate 49-fold at 25 °C and 5.6-fold at 400 °C.", "hopping, in the easiest direction": {"prefactor": "2.4e12, 2.4e12, 2.3e12, 2.3e12 (from vibrations of 1.2, 2.9 and 3.6 THz at the site, and 1.7 and 3.1 THz across the saddle)", "r²SCAN+rVV10": "3.4e6, 5.0e7, 1.1e9, 6.0e9", "rev-vdW-DF2": "1.8e7, 1.9e8, 2.8e9, 1.3e10", "PBEsol": "8.2e6, 1.0e8, 1.8e9, 9.0e9", "HSE06": "3.0e5, 7.3e6, 2.8e8, 2.1e9", "fastest_over_slowest": "60, 26, 10, 6.1"}, "hopping, in any other direction": {"prefactor": "2.4e12, 2.4e12, 2.3e12, 2.3e12 (assumed to be that for hopping in the easiest direction, so these rates may be tenfold off or more)", "r²SCAN+rVV10": "1.5e1, 2.6e3, 9.6e5, 2.6e7", "rev-vdW-DF2": "3.7e3, 2.2e5, 2.2e7, 2.9e8", "PBEsol": "9.2e1, 1.1e4, 2.7e6, 5.7e7", "HSE06": "6.9e2, 5.7e4, 8.7e6, 1.4e8", "fastest_over_slowest": "2.5e2, 83, 23, 12"}}, "routes_in_r²SCAN+rVV10": {"barrier for hopping, in the easiest direction": "The route runs along [1-210]. On the corrected potential the route has 1 move, of 3.2 Å, and advances by (-2.8, -1.5) Å.", "barrier for hopping, in any other direction": "The route runs across [1-210]. On the corrected potential the route has 2 moves, of 3.1 and 2.2 Å, and advances by (-2.5, 4.6) Å."}, "sites_and_saddles_in_r²SCAN+rVV10": {"lowest site": {"nearest_neighbours_A": "1 N at 2.23, 1 Ga at 2.58", "height_over_the_clean_slab's_outermost_atom_A": 1.74, "most_displaced_atom_of_the_slab": "Ga, by 0.29 Å", "adatom's_Bader_charge_e": 0.14, "adatom's_Hirshfeld_moment_muB": 0.44, "cell's_moment_muB": 1.0, "highest_filled_and_lowest_empty_level_at_the_sampled_k_points_from_the_vacuum_eV": {"r²SCAN+rVV10": [-4.68, -3.99], "HSE06+D3(BJ)": [-4.76, -3.56]}, "atoms_around_the_adatom_A": "Ag 0.00 0.00 0.00; N 0.67 -1.23 -1.74; Ga -0.92 1.70 -1.71; Ga -1.06 -1.43 -2.58; Ga 1.78 0.11 -2.58; N -1.95 0.29 -2.64; N 0.82 1.80 -2.64; Ga 1.54 -2.83 -1.99; N -2.12 -2.73 -1.73; N 3.45 0.29 -1.73; N -1.80 3.32 -1.75"}, "saddle of the hop in the easiest direction": {"energy_over_the_lowest_site_eV": 0.346, "nearest_neighbours_A": "2 N at 2.64, 1 Ga at 2.67, 1 N at 2.75, 2 Ga at 2.88", "height_over_the_clean_slab's_outermost_atom_A": 1.55, "most_displaced_atom_of_the_slab": "Ga, by 0.18 Å", "adatom's_Bader_charge_e": 0.16, "adatom's_Hirshfeld_moment_muB": 0.39, "cell's_moment_muB": 1.0, "highest_filled_and_lowest_empty_level_at_the_sampled_k_points_from_the_vacuum_eV": {"r²SCAN+rVV10": [-4.68, -4.18], "HSE06+D3(BJ)": [-4.69, -3.78]}, "adatom's_rough_share_of_the_motion_along_the_path": 0.91, "atoms_around_the_adatom_A": "Ag 0.00 0.00 0.00; N 2.07 -0.58 -1.53; N -0.64 -2.05 -1.53; Ga 0.43 -0.80 -2.51; N -0.49 0.91 -2.54; Ga 0.49 2.31 -1.64; Ga -2.21 0.85 -1.64; Ga 3.21 0.73 -2.33; Ga -2.37 -2.30 -2.33; Ga 2.97 -2.16 -1.80; Ga 0.19 -3.67 -1.80; N 2.27 2.43 -2.40; N -3.28 -0.59 -2.40"}, "saddle of the hop in another direction": {"energy_over_the_lowest_site_eV": 0.663, "nearest_neighbours_A": "1 Ga at 2.48", "height_over_the_clean_slab's_outermost_atom_A": 2.35, "most_displaced_atom_of_the_slab": "Ga, by 0.18 Å", "adatom's_Bader_charge_e": 0.03, "adatom's_Hirshfeld_moment_muB": 0.45, "cell's_moment_muB": 1.0, "highest_filled_and_lowest_empty_level_at_the_sampled_k_points_from_the_vacuum_eV": {"r²SCAN+rVV10": [-4.89, -4.26], "HSE06+D3(BJ)": [-5.05, -3.89]}, "adatom's_rough_share_of_the_motion_along_the_path": 0.99, "atoms_around_the_adatom_A": "Ag 0.00 0.00 0.00; Ga 0.10 0.47 -2.43; N -0.78 2.09 -2.45; N -0.94 -0.94 -3.27; N 1.68 -2.43 -2.35; N 1.85 0.58 -3.25; Ga -2.71 -0.98 -2.60; Ga -0.02 -2.64 -3.15"}}, "clean_surface": {"band_edges_on_a_Γ_centred_2x2_mesh_from_the_vacuum_eV": {"r²SCAN+rVV10": [-5.87, -3.9], "HSE06+D3(BJ)": [-6.27, -3.46]}, "the_same_at_the_k_points_of_the_adatom's_runs,_which_can_miss_the_edges": {"r²SCAN+rVV10": [-5.87, -3.91], "HSE06+D3(BJ)": [-6.27, -3.46]}}, "free_atom": {"moment_muB": {"r²SCAN+rVV10": 1.0, "rev-vdW-DF2": 1.0, "PBEsol": 1.0, "HSE06+D3(BJ)": 1.0}}, "run_times": ["r²SCAN+rVV10 relaxation of a clean slab (96 atoms): 100 s on 16 vCPUs (AMD EPYC).", "search for sites and paths on the learned potential PET-MAD-S v1.6.0 (97 atoms): 142 s on 8 vCPUs (Intel Xeon).", "r²SCAN+rVV10 single points that steer the search in the DFT code, 10 runs (97 atoms): 67 to 307 s each on 16 vCPUs (AMD EPYC, AMD EPYC 9755, Intel Xeon).", "search for sites and paths on the learned potential PET-OMat-S v1.0.0, corrected to the DFT points so far, 3 runs (97 atoms): 154 to 461 s each on 8 vCPUs (AMD EPYC).", "r²SCAN+rVV10 points that settle a minimum, and its search for lower states, in the DFT code (97 atoms): 498 s on 16 vCPUs (Intel Xeon 6975P-C).", "r²SCAN+rVV10 points that settle a saddle, and its search for lower states, in the DFT code, 3 runs (97 atoms): 429 to 741 s each on 16 vCPUs (AMD EPYC 9755, Intel Xeon, Intel Xeon 6975P-C).", "r²SCAN+rVV10 single point of a clean slab, with the search for lower states, in the DFT code (96 atoms): 75 s on 16 vCPUs (AMD EPYC).", "r²SCAN+rVV10 states of a free atom in the DFT code (1 atoms): 31 s on 8 vCPUs (AMD EPYC).", "r²SCAN+rVV10 single point of a clean slab, for its band edges, in the DFT code (96 atoms): 11 s on one H200.", "r²SCAN+rVV10 single points for the adatom's vibrations in the DFT code, 3 runs (97 atoms): 234 to 336 s each on 16 vCPUs (AMD EPYC, Intel Xeon, Intel Xeon 6975P-C).", "rev-vdW-DF2 relaxation of a clean slab, 2 runs (96 atoms): 28 to 140 s each on 16 vCPUs (AMD EPYC).", "rev-vdW-DF2 single point of a clean slab, with the search for lower states, in the DFT code (96 atoms): 91 s on 16 vCPUs (AMD EPYC).", "rev-vdW-DF2 states of a free atom in the DFT code (1 atoms): 23 s on 8 vCPUs (AMD EPYC).", "rev-vdW-DF2 points that settle a minimum, and its search for lower states, in the DFT code (97 atoms): 747 s on 16 vCPUs (Intel Xeon).", "rev-vdW-DF2 points that settle a saddle, and its search for lower states, in the DFT code, 3 runs (97 atoms): 175 to 1,749 s each on 16 vCPUs (AMD EPYC, Intel Xeon, Intel Xeon 6975P-C).", "PBEsol relaxation of a clean slab, 2 runs (96 atoms): 22 to 100 s each on 16 vCPUs (AMD EPYC).", "PBEsol single point of a clean slab, with the search for lower states, in the DFT code (96 atoms): 62 s on 16 vCPUs (AMD EPYC).", "PBEsol states of a free atom in the DFT code (1 atoms): 12 s on 8 vCPUs (AMD EPYC).", "PBEsol points that settle a minimum, and its search for lower states, in the DFT code (97 atoms): 312 s on 16 vCPUs (Intel Xeon).", "PBEsol points that settle a saddle, and its search for lower states, in the DFT code, 3 runs (97 atoms): 217 to 829 s each on 16 vCPUs (AMD EPYC, Intel Xeon).", "HSE06+D3(BJ) single point of a clean slab, with the search for lower states, in the DFT code (96 atoms): 38 s on one H200.", "HSE06+D3(BJ) states of a free atom in the DFT code (1 atoms): 24 s on 8 vCPUs (AMD EPYC).", "HSE06+D3(BJ) single point of a clean slab, for its band edges, in the DFT code (96 atoms): 11 s on one H200.", "HSE06+D3(BJ) single points, with the search for lower states, in the DFT code (97 atoms): 4,433 s on 32 vCPUs (AMD EPYC 9755)."]}